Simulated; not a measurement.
{"fragment": "SiH3Cl", "formula": "SiH3Cl", "covered_by": "N(CH3)2*, 6 in the cell, or 3.9 a nm²", "face": "TaSi₂(10-12)", "about": "Part of a network of reactions for the thermal atomic layer deposition of TaSi2 on itself. The slab was cut from the crystal at rev-vdW-DF2's lattice (a = 4.800, c = 6.586 Å), and is 7.6 Å thick, with its lowest 52% of atoms held and Si outermost. In rev-vdW-DF2 it had the lowest surface energy of 24 endings of 6 low-index faces that aren't polar, each in its smallest cell, at chemical potentials midway between those of the film's equilibria with its two neighbouring solids. In rev-vdW-DF2's tests of this slab with Cl, CO and an adatom, a finer k-mesh than the energies' moved an energy of adsorption by up to 0.009 eV (0.6%), a wider cell (where the site was the same) by 0.01 eV (0.7%), and more held layers by 0.06 eV (3.8%), where the percentages are of those energies' mean size.", "method": "Plane-wave PAW DFT in our DFT code. rev-vdW-DF2 made the structures and vibrations, from starts that learned potentials proposed, and r²SCAN+rVV10, optB88-vdW and RPBE are single points on those structures. optB88-vdW is close kin to rev-vdW-DF2, so their agreement shows little. RPBE has no dispersion, so it binds large fragments too weakly, to the slab and to each other. A star marks what is adsorbed. Energies are electronic, with no zero-point energy unless they say so. PET-MAD ran with D3 dispersion. The slab is Ta27Si60, with its lowest 45 atoms held, in a cell of 1.53 nm² by 25 Å, with a dipole correction. Its k-mesh is 2×2 shifted for structures and 3×3 shifted for energies, which are extrapolated from a Gaussian smearing of 0.2 eV. Each energy had a search for lower electronic states. rev-vdW-DF2's also tested for a magnet, and the other methods have spin only where it found one. In a bond or a structure the slab's atoms are marked (s) and the layer's (l), and z is from the slab's highest atom under the layer alone. Atoms count as bonded within 1.22 times the sum of their covalent radii plus 0.1 Å, and hollows of different stacking aren't told apart. Wavenumbers are with the slab held still, so by the reduced mass the stretch of a bond to one of its atoms is too low, by up to about half where that atom is much the lighter. The layer is held still too, so the stretch of a heavy atom's bond to one of its light atoms can be several times too low. The layer's copies are spectators, and whatever the equation names is added to them. Every structure has that same count, which stay whole on the slab but are arranged anew, and its energy is taken against the layer alone, as its own search arranged it, which needn't be the lowest way. What is added can squeeze the spectators into the rest of a small cell, which can cost more than on a wide face at this coverage. Only a metal atom that is added, bare or in a complex, may bond to spectators, and not if one of its ligands is their like. Any other bond to one counts as another species, and so as another step. Whether such a layer would form, or last at a process's temperature, isn't tested here.", "the_layer_alone_in_rev-vdW-DF2": {"copies_by_their_bonds": {"N to 1 Si and 1 Ta": 3, "N to 1 Si": 3}}, "known_errors": ["Against 9 binding energies of H, O and small molecules on Ru, Rh and Ir, derived from measurements, the mean absolute error was 0.33 eV (29% of the mean size) in rev-vdW-DF2, 0.49 (43%) in r²SCAN+rVV10, 0.33 (29%) in optB88-vdW and 0.29 (25%) in RPBE. In rev-vdW-DF2, all of them were too strong. RPBE's error is mostly that of NH₃ and two alkanes, which it binds too weakly or not at all. In rev-vdW-DF2, 7 differences between them of over 0.2 eV (0.61 on average) were 25% off, and 100% had the right sign. So rev-vdW-DF2 missed our pass mark (0.2 eV and 25%, with differences under 50% off and 85% right in sign). Trends between faces are barely tested. No measured case had a halogen, a precursor or a large ligand, or was on Mo or a compound.", "That check is of clean faces. Among spectators only two values were checked, water's binding among O on Ru and CO's barrier to burning among O on Rh (with 0.44 of a layer, against the measured 0.5), and the mean absolute error was 0.18 eV (20% of the mean size) in rev-vdW-DF2, 0.33 (37%) in r²SCAN+rVV10, 0.18 (21%) in optB88-vdW and 0.27 (30%) in RPBE. These are too few for a pass.", "A lower arrangement may exist. A fragment that is no step's reactant has seldom had such a start.", "Of 161 random states and tops on covered faces, a search twice as long from another seed found one lower by over 0.1 eV for 29 (18%), by 1.12 eV at most, and only a higher one for 25. It found one for 1 of the 2 that had none.", "In 14 random cases with no spin in the narrower cells, VASP's r²SCAN+rVV10 gave the saddles' heights over their two ends within 0.008 eV of this program's on average (1.0% of their mean size), and 0.04 eV at worst."], "search": "The learned potential PET-MAD relaxed 56 starts, and then 32 changes to the lowest. The starts brought the free molecule down onto the layer or into a hole in it, or took its poses from the clean face, so a lower form may lie behind a barrier. Some were set aside, as one of the slab's atoms left its site (2 starts). Another learned potential relaxed the lowest again. DFT relaxed 4 of the proposed structures.", "reaction": "SiH3Cl(g) → SiH3Cl*", "its_energy_eV": {"covered": {"rev-vdW-DF2": -0.32, "r²SCAN+rVV10": -0.34, "optB88-vdW": -0.42, "RPBE": 0.22, "range": "0.64 eV, 197% of their mean size (0.10 eV without RPBE)", "signs": "differ, but only by RPBE's"}, "clean": {"rev-vdW-DF2": -0.96, "r²SCAN+rVV10": -1.03, "optB88-vdW": -0.81, "RPBE": -0.19}}, "rise_from_the_clean_face_eV": {"rev-vdW-DF2": 0.64, "r²SCAN+rVV10": 0.69, "optB88-vdW": 0.39, "RPBE": 0.41, "range": "0.30 eV, 56% of their mean size (0.30 eV without RPBE)", "signs": "agree"}, "in_rev-vdW-DF2": {"bonded": "it lies clear of the slab", "bonded_on_the_clean_face": "Si to 1 Si and 2 Ta; H to 1 Ta (×2)", "bonds_to_the_slab_Å": "none, and the nearest contact is 3.37 Å", "own_bonds_Å": {"Si1–H2": 1.49, "Si1–H3": 1.49, "Si1–H4": 1.49, "Si1–Cl5": 2.08}, "bader_charge_e": -0.01, "bader_charges_e": {"Si1": 2.68, "H2": -0.65, "H3": -0.64, "H4": -0.64, "Cl5": -0.76}, "work_function_eV": {"the_layer_alone": 3.4, "with_it": 3.61}, "wavenumbers_cm-1": "22 42 46 74 92 119 509 651 661 902 913 918 2171 2188 2199", "to_the_nearest_spectators_Å": ["H4–H(l) 2.35", "Si1–H(l) 2.80", "H2–H(l) 3.18"], "structure_Å": "Si1 0.00 0.00 4.04; H2 -1.20 -0.87 4.17; H3 1.21 -0.71 4.52; H4 0.17 0.48 2.64; Cl5 -0.29 1.66 5.26; H(l) -0.51 2.25 1.26; H(l) 0.01 -2.05 2.14; H(l) -2.77 -3.32 2.87"}, "notes": ["SiH3Cl* is bound differently on the clean face (Si to 1 Si and 2 Ta; H to 1 Ta (×2)), so the two faces' values are of unlike states."], "doubts": ["Some of these results are doubtful; see the notes after them."], "notes_on_the_results": {"doubts": ["SiH3Cl* has a pose 0.19 eV lower in rev-vdW-DF2 that counts as broken, though its Si–H distance is only 1.92 Å, so its energy depends on where a bond is taken to end.", "In rev-vdW-DF2 2 of 4 starts of SiH3Cl* didn't stay as they were. The lowest of those became SiH2Cl* + H*, 0.27 eV below the given state, which may be short-lived.", "On PET-MAD 7 of 40 starts of SiH3Cl* on the clean face broke up, so it may split as it lands. Its state is only the lowest that stayed whole."]}, "run_times": ["a search for a fragment's layers with the learned potential PET-MAD (195 atoms): 5,855 s on 16 vCPUs (Intel Xeon).", "anneals by molecular dynamics, and relaxations with a learned potential, and not DFT (141 atoms): 106 s on one shared H100.", "relaxations with a learned potential, and not DFT, 2 runs (141 to 146 atoms): 1 s each on one shared H100.", "rev-vdW-DF2 relaxation of a slab in our DFT code, 8 runs (141 to 146 atoms): 194 to 438 s each on 16 vCPUs (AMD EPYC, Intel Xeon).", "rev-vdW-DF2 single point on a slab in our DFT code, with a search for lower electronic states, 4 runs (141 to 146 atoms): 39 to 733 s each on 16 vCPUs (AMD EPYC, Intel Xeon).", "a search for a fragment's poses with the learned potential PET-MAD (92 atoms): 499 s on 16 vCPUs (AMD EPYC).", "a search for a fragment's poses among spectators with the learned potential PET-MAD (146 atoms): 1,640 s on 16 vCPUs (Intel Xeon).", "r²SCAN+rVV10 single point on a slab in our DFT code, with a search for lower electronic states, 3 runs (141 to 146 atoms): 220 to 370 s each on 16 vCPUs (AMD EPYC, Intel Xeon).", "optB88-vdW single point on a slab in our DFT code, with a search for lower electronic states, 3 runs (141 to 146 atoms): 106 to 143 s each on 16 vCPUs (AMD EPYC, Intel Xeon).", "RPBE single point on a slab in our DFT code, with a search for lower electronic states, 3 runs (141 to 146 atoms): 58 to 116 s each on 16 vCPUs (AMD EPYC, Intel Xeon).", "rev-vdW-DF2 force constants of an adsorbate by finite differences in our DFT code (146 atoms): 1,635 s on 16 vCPUs (Intel Xeon).", "rev-vdW-DF2 relaxation with a molecule's height held in our DFT code, with the learned potential PET-MAD choosing the steps, 2 runs (146 atoms): 214 to 326 s each on 16 vCPUs (AMD EPYC)."]}